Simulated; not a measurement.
{"formula": "SrPd4CuSn2", "space_group": "R-3m", "property": "Bader charges", "method": {"name": "r²SCAN, with Bader's analysis of the density", "program": "our DFT code", "known_error": "In our tests on over 100 crystals, our DFT code's and VASP's mean charges of an element differed by 0.01 e in the median, and by about 0.3 e at most, in perchlorates, where our DFT code's match a calculation with all the electrons."}, "notes": ["Sites are numbered by element in the order of the structure's list, and are given only where an element's atoms differ by 0.05 e or more.", "A Bader charge is not an oxidation state: in a salt it's usually smaller, and in an alloy it also counts how the atoms share the space.", "Our own script averages the atoms' charges, and gives any maximum of the density on a bond between two like atoms of a non-metal or metalloid to those atoms.", "Electrons between the atoms, as in an electride, count as an atom's unless the density has a maximum there.", "The values leave out spin–orbit coupling."], "structure": {"cell": {"a": 4.469, "c": 27.113}, "sites": [["Sr", "3a", 0, 0, 0], ["Pd", "6c", 0, 0, 0.1348], ["Pd", "6c", 0, 0, 0.4076], ["Cu", "3b", 0, 0, 0.5], ["Sn", "6c", 0, 0, 0.236]], "relaxed_in": "r²SCAN", "starting_structure": "a calculated one from the Alexandria database"}, "values": {"mean_charges_e": {"Sr": 1.4, "Pd": -0.65, "Cu": 0.24, "Sn": 0.48}, "charges_of_unlike_sites_e": {"Pd1": -0.44, "Pd2": -0.85}, "mean_basin_volumes_Å3": {"Sr": 19.9, "Pd": 21.1, "Cu": 11.6, "Sn": 20.3}}, "ground_state": {"method": "r²SCAN", "program": "our DFT code", "energy_above_hull_meV_per_atom": 65, "magnetic_order": "none"}, "run_times": {"this_property": ["Our DFT code, r²SCAN single point with Bader charges (8 atoms, 722 k-points): 34 s on 4 vCPUs (AMD EPYC)."]}}